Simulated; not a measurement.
{"material": "amorphous SiO₂/largely crystalline HfO₂ with an oxide layer of 50% Al and 50% Ce, at 10.9×10¹⁴ cations/cm²", "family": "thinner and thicker dipole layers between amorphous silica and largely crystalline hafnia", "design": {"dopant": "Al", "codopant": "Ce", "share": 50, "cations": 12}, "added_cations_1e14_per_cm2": {"Al": 5.44, "Ce": 5.44}, "method": "Learned potentials made this structure. NEP89 quenched the two films, and PET-MAD relaxed them, and then, with every mass set to 25 u, melted the middle of the stack at 5000 K, held it at 3200 K for 4.5 ps, cooled it to 1400 K in 9 ps and then to 100 K, and relaxed it. r²SCAN at 500 eV (PAW, Γ point, dipole correction) then relaxed it for up to 12 steps, towards 0.12 eV/Å. Atoms tagged 0 stayed where the potentials put them, and those tagged 2 moved as one body. The undoped stacks' and crystalline oxides' values were calculated beforehand in the DFT code, with the same PAW files. A threshold shift is the vacuum step of a blank, which is the same stack with a layer of HfO₂, less this stack's. The blank's layer has as many cations as this one. What HSE06 adds to the blank is taken from a blank with eight. No cell was tested for whether bonds still join the silica to the hafnia.", "check_against_measurements": "At this dose the method failed its check. With La, Al and Y, mean shifts from the blank were 0.37 V off, where predicting no shift gives 0.29, though the three came out in the measured order. From the stack with no layer, which wasn't the check's zero, they were 0.20 V off. The measured values were interpolated or scaled from other doses, and the other elements and quantities are unchecked at this one. Measured with Al alone, in other stacks: +40 mV for each 10¹⁴/cm² (Suarez-Segovia et al., IEEE Electron Device Letters), and +0.12 V for 0.56 nm of its oxide (Zheng et al., IEEE Transactions on Electron Devices, 2022). No measured shift was compared for Ce.", "limits": "There is no silicon channel, gate metal or fixed charge, and the layer was put at the interface by hand. The potentials have no explicit long-range electrostatics. PET-MAD's energies favour large dipoles more than r²SCAN's do, so it probably exaggerates differences between layers. The slab's free faces can set its gap. The melt's height is fixed by an assumed volume for each oxide, which the added thickness mostly repeats.", "note": "This is one small glass. Its step scatters from glass to glass by 0.6 to 1.2 V, depending on the layer, so only the mean of many is a prediction. A state's shares are as the DFT code divides it among the atoms, and another division would give other shares.", "zero_of_the_shifts": "The blank only adds HfO₂ to HfO₂, which should shift nothing, yet its vacuum step lies 0.41 ± 0.05 V from that of the stack with no layer, for an unknown cause. So the zero of these shifts is unsure by about that much, and those from the blank were mostly more negative than the measured ones.", "threshold_shift_of_all_cells_V": {"mean": -0.475, "standard_error": 0.065, "cells": 122, "mean_from_the_stack_with_no_layer": -0.058}, "r2SCAN": {"vacuum_step_hafnia_less_silica_eV": -2.246, "slab_gap_eV": 1.256, "highest_filled_state_shares": {"O": 0.92, "Si": 0.03, "Hf": 0.0, "Ce": 0.04, "Al": 0.0}, "lowest_empty_state_shares": {"O": 0.04, "Si": 0.0, "Hf": 0.0, "Ce": 0.96, "Al": 0.0}, "threshold_shift_V": 0.369, "largest_force_left_eV_per_angstrom": 0.047, "dopants": {"Al": {"effective_coordination_number": 4.09, "oxygen_bond_angstrom": 1.777, "share_of_its_oxygens_on_Si": 0.39, "share_of_its_oxygens_on_Hf": 0.48}, "Ce": {"effective_coordination_number": 4.39, "oxygen_bond_angstrom": 2.163, "share_of_its_oxygens_on_Si": 0.43, "share_of_its_oxygens_on_Hf": 0.3}}, "Si_O_Si_bridges": 38, "oxygens_on_one_Si": 20, "O_O_bonds": 0}, "structure_from_the_learned_potentials": {"cell_angstrom": [10.5, 10.5, 30.0], "elements": "O O O O O O Si O O O O Si O Si O O O O O O Si Si O O O Si O O Si Si O O Si O O O Si Si O O O Si O Si O Si O O O O O Si Si Si O O Si Si O Si O Si O Si O O O Si O O O Si O O O Hf O O O Hf Hf Hf O O O Hf Hf O O O O O O O O O O O Hf O O Hf O Hf O Hf O O Hf Hf O O Hf O O Hf Hf Hf O O O O O Hf Hf Hf O O O O O O Hf O O O Hf Hf O O Hf Hf O O Ce O O O O O Ce O O Al O O Al O O Ce Al Al Ce O O O O O O O O Ce O Al O Al Ce", "tags": "100011010110110101000100011010111101001101001011100110001101101100100010121122221211212212122221111112212112212121122112222121111212211211122212111111111111111111111111111111111", "positions_angstrom": [[3.86, 7.06, 11.467], [0.661, 9.747, 8.086], [6.392, 0.08, 5.821], [7.056, 6.276, 7.711], [7.289, 5.327, 12.005], [6.691, 4.319, 9.624], [3.548, 4.322, 8.332], [2.251, 4.653, 12.087], [1.014, 5.761, 5.463], [2.325, 8.066, 9.426], [8.652, 7.859, 12.382], [2.032, 4.522, 5.762], [2.27, 2.42, 15.977], [8.54, 8.82, 11.0], [0.21, 8.219, 5.968], [8.746, 1.888, 9.313], [8.786, 9.761, 6.81], [3.42, 5.467, 9.453], [6.623, 9.384, 8.235], [3.448, 2.837, 8.98], [7.683, 5.137, 8.641], [3.567, 7.027, 9.83], [4.848, 4.446, 7.363], [6.923, 8.059, 5.885], [3.56, 4.6, 5.11], [10.098, 6.669, 9.479], [7.223, 1.212, 17.5], [0.083, 6.417, 7.874], [1.777, 9.623, 9.281], [8.781, 2.547, 7.835], [4.806, 7.681, 9.097], [10.18, 4.771, 12.832], [2.602, 1.648, 14.613], [1.226, 6.897, 13.146], [0.452, 0.403, 5.707], [0.235, 6.884, 21.081], [10.4, 6.648, 6.264], [6.131, 1.59, 6.388], [0.612, 6.118, 10.638], [8.105, 6.118, 14.281], [1.228, 3.154, 5.313], [0.925, 5.542, 12.158], [7.602, 1.926, 6.947], [0.953, 1.858, 6.274], [9.64, 8.205, 9.925], [5.069, 4.354, 5.756], [8.75, 5.81, 9.647], [6.424, 0.912, 10.261], [7.738, 2.71, 11.535], [2.431, 1.623, 6.883], [10.278, 2.245, 7.328], [2.08, 7.179, 14.514], [7.927, 1.346, 10.613], [3.51, 1.493, 8.075], [5.62, 2.829, 5.436], [5.017, 1.381, 7.542], [5.111, 7.196, 17.37], [6.703, 3.977, 11.236], [8.871, 6.285, 5.778], [4.54, 6.812, 12.936], [1.37, 10.04, 10.781], [7.275, 6.494, 6.119], [6.058, 7.351, 13.086], [7.556, 6.717, 12.845], [2.263, 4.556, 7.374], [8.531, 4.134, 7.703], [8.712, 10.473, 11.206], [10.399, 9.663, 6.64], [6.222, 5.468, 5.364], [3.064, 0.186, 8.885], [7.005, 8.525, 10.686], [7.186, 9.444, 6.7], [7.732, 3.58, 14.755], [3.939, 10.339, 24.878], [2.3, 1.578, 19.166], [9.208, 8.32, 20.558], [9.175, 2.692, 22.876], [7.435, 7.899, 24.832], [7.441, 10.341, 24.881], [5.686, 3.94, 24.46], [5.741, 3.019, 20.83], [7.438, 1.281, 23.355], [0.441, 1.616, 21.123], [7.21, 1.497, 21.237], [3.937, 2.646, 24.827], [0.222, 0.577, 19.105], [3.941, 6.526, 23.354], [9.188, 0.162, 23.067], [2.514, 4.166, 18.291], [3.936, 5.089, 24.886], [5.74, 9.734, 19.297], [2.181, 2.686, 22.875], [0.442, 5.086, 24.89], [9.183, 7.94, 22.875], [5.69, 0.163, 23.063], [9.392, 4.788, 19.555], [5.194, 3.659, 11.644], [5.59, 7.081, 18.988], [2.234, 2.799, 20.832], [7.336, 6.788, 21.172], [0.572, 9.402, 20.48], [5.691, 9.191, 24.453], [5.684, 2.689, 22.872], [4.018, 5.523, 19.579], [7.436, 5.091, 24.89], [9.407, 3.194, 20.832], [5.747, 4.49, 19.354], [0.432, 2.644, 24.831], [9.185, 3.941, 24.465], [5.755, 8.266, 20.785], [5.69, 5.41, 23.07], [3.926, 1.502, 21.259], [7.438, 6.529, 23.36], [4.166, 6.761, 21.187], [2.2, 6.481, 19.598], [2.192, 9.188, 24.453], [0.442, 6.523, 23.358], [7.408, 0.436, 19.51], [2.068, 5.998, 15.566], [2.197, 7.935, 22.868], [7.431, 2.648, 24.833], [3.945, 7.897, 24.826], [9.19, 5.414, 23.078], [2.217, 8.217, 20.651], [3.938, 1.277, 23.353], [2.933, 9.764, 16.69], [7.521, 9.348, 20.989], [2.747, 9.267, 18.874], [0.824, 4.193, 20.766], [0.447, 7.894, 24.825], [9.275, 8.421, 15.9], [2.19, 5.408, 23.068], [9.189, 9.192, 24.458], [9.852, 4.649, 15.786], [5.509, 1.813, 19.244], [0.44, 10.335, 24.884], [7.504, 5.522, 19.536], [4.001, 0.235, 19.597], [5.333, 3.163, 16.476], [2.186, 0.16, 23.064], [0.437, 1.276, 23.357], [2.188, 3.94, 24.46], [7.743, 4.804, 17.486], [5.691, 7.938, 22.868], [6.077, 4.713, 15.397], [4.112, 0.694, 17.492], [3.407, 0.245, 14.956], [3.394, 2.537, 13.557], [3.555, 7.682, 13.917], [8.989, 1.878, 19.391], [2.45, 9.77, 12.66], [0.972, 10.388, 17.234], [8.643, 7.209, 18.945], [1.988, 2.611, 17.646], [1.282, 0.888, 13.907], [0.531, 6.076, 17.892], [9.11, 4.604, 14.168], [6.304, 6.698, 16.431], [9.097, 9.872, 19.041], [9.105, 6.54, 16.751], [2.138, 5.632, 17.268], [5.547, 1.735, 17.43], [8.825, 2.874, 16.929], [3.913, 6.058, 17.491], [4.413, 8.49, 16.785], [3.937, 9.294, 21.1], [3.831, 4.026, 20.919], [4.125, 10.012, 11.838], [9.306, 1.362, 15.533], [1.65, 8.626, 15.177], [0.278, 2.394, 17.902], [10.254, 10.136, 15.285], [7.53, 4.036, 21.021], [3.75, 3.928, 12.584], [4.499, 5.299, 13.563], [0.506, 5.675, 19.715], [5.406, 9.612, 9.854]]}, "structure_after_r2SCAN": {"cell_angstrom": [10.5, 10.5, 30.0], "elements": "O O O O O O Si O O O O Si O Si O O O O O O Si Si O O O Si O O Si Si O O Si O O O Si Si O O O Si O Si O Si O O O O O Si Si Si O O Si Si O Si O Si O Si O O O Si O O O Si O O O Hf O O O Hf Hf Hf O O O Hf Hf O O O O O O O O O O O Hf O O Hf O Hf O Hf O O Hf Hf O O Hf O O Hf Hf Hf O O O O O Hf Hf Hf O O O O O O Hf O O O Hf Hf O O Hf Hf O O Ce O O O O O Ce O O Al O O Al O O Ce Al Al Ce O O O O O O O O Ce O Al O Al Ce", "tags": "100011010110110101000100011010111101001101001011100110001101101100100010121122221211212212122221111112212112212121122112222121111212211211122212111111111111111111111111111111111", "positions_angstrom": [[3.921, 7.135, 11.345], [0.661, 9.747, 8.086], [6.392, 0.08, 5.821], [7.056, 6.276, 7.711], [7.266, 5.34, 12.013], [6.673, 4.33, 9.614], [3.548, 4.322, 8.332], [2.202, 4.768, 11.986], [1.014, 5.761, 5.463], [2.283, 8.105, 9.463], [8.643, 7.9, 12.318], [2.032, 4.522, 5.762], [2.087, 2.627, 15.717], [8.465, 8.828, 10.918], [0.21, 8.219, 5.968], [8.734, 1.904, 9.316], [8.786, 9.761, 6.81], [3.416, 5.476, 9.445], [6.623, 9.384, 8.235], [3.448, 2.837, 8.98], [7.683, 5.137, 8.641], [3.55, 7.06, 9.726], [4.848, 4.446, 7.363], [6.923, 8.059, 5.885], [3.56, 4.6, 5.11], [10.044, 6.706, 9.423], [6.988, 1.356, 17.234], [0.083, 6.417, 7.874], [1.765, 9.652, 9.261], [8.781, 2.547, 7.835], [4.712, 7.723, 8.898], [10.136, 4.866, 12.725], [2.398, 1.794, 14.393], [1.14, 7.047, 12.942], [0.452, 0.403, 5.707], [-0.006, 7.099, 20.8], [10.4, 6.648, 6.264], [6.131, 1.59, 6.388], [0.593, 6.173, 10.53], [8.086, 6.233, 14.204], [1.228, 3.154, 5.313], [0.871, 5.636, 12.037], [7.602, 1.926, 6.947], [0.953, 1.858, 6.274], [9.573, 8.241, 9.844], [5.069, 4.354, 5.756], [8.721, 5.827, 9.659], [6.366, 0.949, 10.205], [7.7, 2.717, 11.526], [2.431, 1.623, 6.883], [10.278, 2.245, 7.328], [1.96, 7.314, 14.317], [7.863, 1.358, 10.574], [3.51, 1.493, 8.075], [5.62, 2.829, 5.436], [5.017, 1.381, 7.542], [4.908, 7.378, 17.098], [6.686, 3.986, 11.212], [8.871, 6.285, 5.778], [4.48, 6.905, 12.837], [1.316, 10.138, 10.729], [7.275, 6.494, 6.119], [6.012, 7.378, 13.07], [7.511, 6.793, 12.751], [2.263, 4.556, 7.374], [8.531, 4.134, 7.703], [8.63, 10.473, 11.166], [10.399, 9.663, 6.64], [6.222, 5.468, 5.364], [3.064, 0.186, 8.885], [6.941, 8.445, 10.671], [7.186, 9.444, 6.7], [7.635, 3.688, 14.557], [3.709, 10.585, 24.584], [2.097, 1.756, 18.898], [8.988, 8.539, 20.28], [8.945, 2.938, 22.583], [7.205, 8.145, 24.539], [7.211, 10.587, 24.587], [5.456, 4.186, 24.167], [5.518, 3.238, 20.536], [7.208, 1.527, 23.062], [0.218, 1.843, 20.831], [6.987, 1.727, 20.944], [3.706, 2.892, 24.534], [0.008, 0.769, 18.827], [3.711, 6.772, 23.061], [8.958, 0.408, 22.773], [2.312, 4.34, 18.051], [3.705, 5.335, 24.592], [5.516, 9.947, 19.028], [1.951, 2.932, 22.582], [0.211, 5.332, 24.596], [8.953, 8.186, 22.581], [5.46, 0.409, 22.77], [9.178, 4.995, 19.243], [5.178, 3.706, 11.635], [5.397, 7.288, 18.706], [2.014, 3.025, 20.535], [7.112, 7.014, 20.885], [0.36, 9.617, 20.22], [5.46, 9.437, 24.159], [5.454, 2.935, 22.579], [3.805, 5.744, 19.325], [7.206, 5.336, 24.596], [9.185, 3.404, 20.528], [5.527, 4.71, 19.079], [0.201, 2.89, 24.537], [8.955, 4.186, 24.171], [5.536, 8.494, 20.501], [5.46, 5.656, 22.777], [3.706, 1.741, 20.974], [7.208, 6.775, 23.067], [3.951, 7.008, 20.903], [1.979, 6.673, 19.365], [1.962, 9.434, 24.159], [0.212, 6.769, 23.064], [7.192, 0.634, 19.231], [1.87, 6.106, 15.328], [1.967, 8.181, 22.575], [7.2, 2.893, 24.539], [3.715, 8.142, 24.532], [8.959, 5.659, 22.784], [2.006, 8.433, 20.375], [3.708, 1.523, 23.059], [2.706, 9.909, 16.482], [7.302, 9.569, 20.713], [2.528, 9.456, 18.61], [0.595, 4.411, 20.49], [0.216, 8.14, 24.531], [9.061, 8.588, 15.679], [1.959, 5.654, 22.774], [8.959, 9.438, 24.164], [9.736, 4.711, 15.652], [5.279, 2.027, 18.955], [0.209, 10.581, 24.59], [7.285, 5.736, 19.264], [3.788, 0.451, 19.338], [5.166, 3.334, 16.21], [1.956, 0.406, 22.77], [0.207, 1.522, 23.064], [1.957, 4.185, 24.167], [7.526, 5.002, 17.204], [5.46, 8.184, 22.575], [5.975, 4.866, 15.15], [3.882, 0.88, 17.226], [3.199, 0.39, 14.746], [3.242, 2.583, 13.308], [3.469, 7.779, 13.79], [8.752, 2.087, 19.09], [2.419, 9.908, 12.552], [0.739, 10.549, 16.962], [8.438, 7.416, 18.667], [1.798, 2.785, 17.386], [1.078, 1.026, 13.706], [0.356, 6.294, 17.645], [9.034, 4.685, 14.017], [6.08, 6.86, 16.149], [8.884, 10.076, 18.774], [8.948, 6.699, 16.513], [1.94, 5.79, 17.025], [5.326, 1.895, 17.147], [8.624, 3.031, 16.717], [3.689, 6.27, 17.246], [4.234, 8.695, 16.549], [3.712, 9.532, 20.836], [3.608, 4.254, 20.649], [4.123, 10.027, 11.78], [9.12, 1.475, 15.366], [1.504, 8.752, 14.974], [0.096, 2.566, 17.662], [10.049, 10.277, 14.996], [7.318, 4.256, 20.726], [3.676, 4.012, 12.445], [4.378, 5.389, 13.451], [0.283, 5.889, 19.452], [5.358, 9.607, 9.805]]}, "run_times": ["melt and quench of 2 cells with the learned potential PET-MAD, 64 runs (177 atoms): 2,208 to 4,843 s each on 4 vCPUs (AMD EPYC, Intel Xeon).", "r²SCAN relaxation, 127 runs (177 atoms): 506 to 12,526 s each on 16 vCPUs (AMD EPYC, Intel Xeon).", "HSE06 single point, 4 runs (177 atoms): 598 to 713 s each on 16 vCPUs (AMD EPYC).", "r²SCAN relaxation, with no result as it passed its time limit: 21,604 s on 16 vCPUs (AMD EPYC)."]}